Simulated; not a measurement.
{"formula": "CoHf2N2", "space_group": "I4/mmm", "property": "magnetic moments under pressure", "method": {"name": "r²SCAN, from cells of slightly less and more volume with the shape and atoms relaxed, at 0 K", "program": "dft", "known_error": "In our tests of r²SCAN on three strongly magnetic metals, the net moment's fall with pressure was within 12% of the measured one in two of them, but three times too small in YFe₂, and in 29 crystals whose d ln m/d ln V was 1 or more, another meta-GGA found no magnetic order in half, and typically differed by a factor of two in the rest."}, "notes": ["The values leave out spin–orbit coupling.", "The remaining notes are on the crystal's structure and ground state.", "r²SCAN can give a metal moments that are too large, or that the real one lacks, and can choose the wrong order."], "values": {"log_moment_slope_with_log_volume": 2.03, "hydrostatic_bulk_modulus_GPa": 254}, "structure": {"cell": {"a": 3.141, "c": 11.817}, "sites": [["Co", "2a", 0, 0, 0], ["Hf", "4e", 0, 0, 0.3559], ["N", "4e", 0, 0, 0.1662]], "relaxed_in": "r²SCAN", "starting_structure": "a calculated one, made by putting other elements into a structure from the Materials Project or the Crystallography Open Database and relaxing it with the learned potential PET-OMat"}, "ground_state": {"method": "r²SCAN", "program": "dft", "energy_above_hull_meV_per_atom": 0, "magnetic_order": "ferromagnetic"}, "notes_on_the_results": {"notes": ["With 2% less and more volume (steps of 0.02 in ln V), and the shape and atoms relaxed, in the same magnetic order, the pressure changes by +5.30 and −4.87 GPa, which is a bulk modulus of 254 GPa. Each 1% of volume changes a by 0.31% and c by 0.39%.", "The integral of the spin density's size, which is 0.28 μB per atom, changes by −4.06% when squeezed and by +4.05% when stretched, so d ln m/d ln V is 2.03. The net moment changes by −0.005 and +0.007 μB per formula unit."]}, "run_times": {"this_property": ["r²SCAN relaxation in a fixed cell, 5 runs (5 atoms, 1,728 k-points, spin-polarised): from 9 s to 16 s (both of those: 4 steps) on 16 vCPUs (AMD EPYC), summing to 56 s."]}}